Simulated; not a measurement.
{"formula": "AuClF2", "space_group": "Pnna", "property": "orbital make-up of the electronic states", "method": {"name": "r²SCAN+rVV10, with Löwdin's projections of the states", "program": "our DFT code", "known_error": "In our tests on 61 crystals, our DFT code and VASP agreed within 0.05 eV on a centre and 1 point on a share nine times in ten, but another choice of orbitals often changes a share by 10 to 60% of itself, and typically moves a centre by 0.1 eV, or by 0.3 for an early metal's d and 0.7 for a metal's p."}, "notes": ["Our DFT code projects the states on free atoms' orbitals, made orthogonal by Löwdin's method, and our own script averages over energy, so counts and shares are approximate.", "A shell's centre is the mean energy of the middle 80% of its filled states, over all its element's atoms, and its marks are the means around their 10% and 90% points. Its count includes its share of the bonds, so a formally empty shell has one too.", "What a shell has below the lowest energy that is counted, as in the 2s bands of N, O and F, is left out, so its count can be short.", "Energies are from the valence-band top, and states are counted down to −12 eV. A shell may have gaps between its marks, so its centre is a mean and needn't be a level. Weight in a distant band can pull a mark far out, and the centre too.", "The shares of the highest filled and the lowest empty state are means over any states that are degenerate with them. Those within 0.3 eV can differ, since a flatter band nearby can outweigh that state.", "The rest of the states lies in shells that aren't named, such as most elements' outer s, or in no orbital, as between the atoms. Most metals' empty p shells aren't projected on, so their neighbours' counts and shares take in part of that weight.", "These states are calculated without spin–orbit coupling, which would split Au 5d.", "The remaining notes are on the crystal's structure and ground state.", "In our tests on compounds of Rh, Ir, Pd, Pt or Au with oxygen or a halogen, the gap in r²SCAN+rVV10 was typically 30 to 50% narrower than HSE06's, which may itself be too wide."], "values": {"filled_shells": {"Au 5d": {"electrons_per_atom": 8.8, "centre_eV": -3.23, "lower_mark_eV": -5.9, "upper_mark_eV": -0.6}, "Cl 3p": {"electrons_per_atom": 5.1, "centre_eV": -2.96, "lower_mark_eV": -6.1, "upper_mark_eV": -0.6}, "F 2p": {"electrons_per_atom": 5.5, "centre_eV": -2.23, "lower_mark_eV": -5.0, "upper_mark_eV": -0.6}}, "shares_within_0.3_eV_of_the_valence_band_top_percent": {"F 2p": 38, "Au 5d": 35, "Cl 3p": 26, "the rest": 2}, "shares_within_0.3_eV_of_the_conduction_band_bottom_percent": {"Au 5d": 42, "F 2p": 29, "Cl 3p": 24, "the rest": 5}, "shares_of_the_highest_filled_state_percent": {"Cl 3p": 36, "Au 5d": 32, "F 2p": 30, "the rest": 1}, "shares_of_the_lowest_empty_state_percent": {"Au 5d": 45, "F 2p": 28, "Cl 3p": 21, "the rest": 6}}, "structure": {"cell": {"a": 7.256, "b": 4.159, "c": 9.306}, "sites": [["Au", "4c", 0.25, 0, 0.0829], ["Cl", "4d", 0.0675, 0.25, 0.25], ["F", "8e", 0.117, 0.2256, 0.9343]], "relaxed_in": "r²SCAN+rVV10", "starting_structure": "a calculated one from the Open Quantum Materials Database"}, "ground_state": {"method": "r²SCAN+rVV10", "program": "our DFT code", "energy_above_hull_meV_per_atom": 0, "magnetic_order": "none"}, "run_times": {"this_property": ["Our DFT code, r²SCAN+rVV10 single point with density of states (16 atoms, 72 k-points, 624-point k-mesh for the density of states): 36 s on 16 vCPUs (Intel Xeon)."]}}